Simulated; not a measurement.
{"formula": "In2Si2O7", "space_group": "C2/m", "property": "point defect", "of": {"defect": "In vacancy"}, "method": {"name": "HSE06 supercell at one k-point, with the atoms held where r²SCAN left them after a search in PBEsol, and corrected for its size", "program": "VASP 6.6.1, with our DFT code for the band gap and the permittivities, and pydefect 0.10.1 for the correction", "known_error": "This sort of defect wasn't checked systematically, but donors' levels deeper than 0.1 eV were 0.3 eV from measured ones on average, and anion vacancies' 0.5 eV; it binds localised holes less deeply than our study in r²SCAN, by up to 2 eV in the widest gaps."}, "notes": ["Charges from +3 to −3 were calculated, in a supercell of 88 atoms whose images lie 10.3 Å apart. There, at one mean-value k-point, away from Γ, VASP relaxed 61 defect structures with PBEsol, and then, with r²SCAN, the best at each charge that the defect held. A relaxation stops, often at its first step in the second functional, once it is predicted to gain under 4 meV more in the first or 8 meV in the second, and that gain is counted. One that runs out of steps may have up to 50 meV left. The size correction (after Kumagai and Oba) uses a static permittivity of 7.6 to 10.3 by axis.", "VASP then ran HSE06 on six of the defect's structures and on the perfect cell, with the atoms held. Those are the states that were stable in r²SCAN or might become so, and the hybrid hasn't tested any other charge. The valence-band top is the perfect cell's highest level, moved by r²SCAN's step from its k-point to the true top, and the gap of 4.7 eV is HSE06's by our DFT code.", "Only the nearest neighbours are listed, so longer bonds may be left out.", "The remaining notes are on the crystal's structure and ground state.", "The gap in r²SCAN is typically 20 to 30% too narrow, by our tests."], "caution": "Some of these results are doubtful; see the notes after them.", "structure": {"cell": {"a": 6.65, "b": 8.634, "c": 4.711, "beta": 102.82}, "sites": [["In", "4g", 0, 0.3078, 0], ["Si", "4i", 0.2201, 0, 0.4101], ["O", "2c", 0, 0, 0.5], ["O", "4i", 0.3897, 0, 0.7171], ["O", "8j", 0.2348, 0.1557, 0.2186]], "relaxed_in": "r²SCAN", "starting_structure": "a measured one from the Crystallography Open Database"}, "values": {"host_band_gap_eV": 4.71, "stable_charges": null, "transition_levels": [{"charges": "+3/+2", "above_valence_band_eV": null, "below_conduction_band_eV": null}, {"charges": "+2/+1", "above_valence_band_eV": null, "below_conduction_band_eV": null}, {"charges": "+1/0", "above_valence_band_eV": null, "below_conduction_band_eV": null}, {"charges": "0/-2", "above_valence_band_eV": null, "below_conduction_band_eV": null}, {"charges": "-2/-3", "above_valence_band_eV": 2.38, "below_conduction_band_eV": 2.34}]}, "ground_state": {"method": "r²SCAN", "program": "our DFT code", "energy_above_hull_meV_per_atom": 0, "magnetic_order": "none"}, "notes_on_the_results": {"notes": ["As the Fermi level rises through the gap, the defect's charge seems to go from +3 to +2, then +1, then 0, then −2, then −3. (+3/+2) isn't settled, and came out 0.28 eV above the valence-band top and 4.43 eV below the conduction-band bottom. (+2/+1) isn't settled, and came out 0.71 eV above the valence-band top and 4.00 eV below the conduction-band bottom. (+1/0) isn't settled, and came out 1.45 eV above the valence-band top and 3.27 eV below the conduction-band bottom. (0/−2) isn't settled: at a charge of −1, a further hole may well be held like the one before it, but this method can't show by how much. Whatever that state's energy, the charges 0 and −2 cross 2.01 eV above the valence-band top and 2.71 eV below the conduction-band bottom. The charge of 0 may not be stable at all, since the state at a charge of −1 may lie lower. (−2/−3) lies 2.38 eV above the valence-band top and 2.34 eV below the conduction-band bottom.", "Counting from the valence-band top, the study from r²SCAN's energies, in the same gap, has (+2/+1) at 0.86 eV; (+1/0) at 1.49 eV; (0/−2) unsettled at 1.56 eV; (−2/−3) at 3.10 eV. That study's energy at a charge of −2 isn't plain r²SCAN's, whose self-interaction tends to spread a carrier. The trapped hole's energy is taken from its orbital, as calculated in the same structure without that carrier. Not all of that study's levels are settled.", "At a charge of −3, its 6 nearest O (at first 2.12 to 2.25 Å away) move by 0.1 to 0.6 Å outwards. At a charge of −2, with one unpaired electron and 74% of the atoms' spin on one O, its 6 nearest O (at first 2.12 to 2.25 Å away) move by up to 0.6 Å outwards. At a charge of 0, with one unpaired electron and 77% of the atoms' spin on one O, one O atom nearby moves 1.8 Å, and then has 1 O at 1.37 Å, while 2 other O atoms move 0.9 Å away from the site. At a charge of +1, one O atom nearby moves 1.8 Å towards the site, and then has 2 O at 1.44 to 1.49 Å. At a charge of +2, with one unpaired electron and 67% of the atoms' spin on one O, one O atom nearby moves 2.6 Å, into the empty site, and then has 2 O at 1.44 to 1.48 Å.", "At a charge of +1, HSE06 leaves a force of 1.0 eV/Å, net of any in the perfect cell, on an atom, so that state might gain up to some tenths of an eV by relaxing. With self-interaction taken out, the study in r²SCAN traps a hole 3.10 eV from the valence-band top, at a charge of −2. Methods can differ by half an eV or more on such a carrier, even on one structure.", "At a charge of −1 or above, the vacancy's holes can bond the anions around it in many ways. So further starting structures brought those anions together, or moved one towards the empty site. The most promising new structures, if any, were also relaxed in r²SCAN, and count where it finds them clearly lower. A still lower one isn't ruled out. That near the valence-band top, and at so high a charge, (+3/+2) may not lie in the gap at all, given the error of the correction for the cell's size.", "HSE06 often makes so wide a gap too narrow, by a few tenths of an eV or, in the widest, by over 2 eV, so levels may lie further from one edge or both than is given, and one just inside the true gap may be missed."]}, "run_times": {"this_property": ["Our DFT code, r²SCAN single point (11 atoms, 80 k-points): 7 s on 4 vCPUs (AMD EPYC).", "Our DFT code, HSE06 single point with band energies (11 atoms, 48 k-points, bands at 3 k-points): 27 s on 16 vCPUs (AMD EPYC).", "Our DFT code, r²SCAN single point with band energies (11 atoms, 144 k-points, bands at 4 k-points): 11 s on 4 vCPUs (AMD EPYC).", "Our DFT code, r²SCAN DFPT Γ-point phonons, permittivity and Born charges with their ground state (11 atoms, 80 k-points, further k-points of its own for the field's response): 21 s on 16 vCPUs (AMD EPYC).", "pydefect, finite-size charge corrections, 79 runs: 2 to 5 s each on 4 vCPUs, summing to 3.3 min.", "Its runs, timed or not, include those on the perfect crystal, and the semilocal search for the defect's structures."]}}